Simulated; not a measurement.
{"step": "SiHCl2* → SiHCl* + Cl*", "face": "Cu(111)", "about": "Part of a network of reactions for the thermal atomic layer deposition of Cu on itself. The slab was cut from the crystal at rev-vdW-DF2's lattice (a = 3.608 Å), and is 6.2 Å thick, with its lowest 50% of atoms held. In rev-vdW-DF2's tests of this slab with Cl, CO and an adatom, a finer k-mesh than the energies' moved an energy of adsorption by up to 0.02 eV (1.4%), a wider cell (where the site was the same) by 0.03 eV (2.2%), and more held layers by 0.04 eV (3.0%), where the percentages are of those energies' mean size.", "method": "Plane-wave PAW DFT in our DFT code. rev-vdW-DF2 made the structures and vibrations, from starts that learned potentials proposed, and r²SCAN+rVV10, optB88-vdW and RPBE are single points on those structures. optB88-vdW is close kin to rev-vdW-DF2, so their agreement shows little, and RPBE has no dispersion, so it binds large fragments too weakly. A star marks what is adsorbed. Each fragment is alone in its cell on a clean face, where a film that grows is crowded and rough. Energies are electronic, with no zero-point energy unless they say so. The slab is Cu64, with its lowest 32 atoms held, in a cell of 0.90 nm² by 22.5 Å, with a dipole correction. Its k-mesh is 2×2 shifted for structures and 4×4 shifted for energies, which are extrapolated from a Gaussian smearing of 0.2 eV. Each energy had a search for lower electronic states. rev-vdW-DF2's also tested for a magnet, and the other methods have spin only where it found one. Wavenumbers are with the slab held still, so by the reduced mass the stretch of a bond to one of its atoms is too low, by up to about half where that atom is much the lighter. Reactants and products are each at their lowest found, and apart, from runs that aren't among those timed here. Atoms count as bonded within 1.22 times the sum of their covalent radii plus 0.1 Å, and hollows of different stacking aren't told apart.", "search": "The learned potential PET-MAD began 18 scans and 40 guesses with the bonds half made, and refined the lowest, which it also tried at 24 other places. Another learned potential climbed from 32 copies of the lowest tops. DFT tried 4 of the lowest paths, and a lower one may exist. Moves between sites and conformers are taken to be faster than the step. One calculator jumped between all these structures, which is the likely cause of any warning on its trajectory's energy.", "known_errors": ["Against 15 barriers of small molecules on Ru, Rh, Ir and NiAl, derived from measurements (three are those of functionals that match molecular beams, one of them RPBE), the mean absolute error was 0.41 eV (46% of the mean size) in rev-vdW-DF2, 0.50 (55%) in r²SCAN+rVV10, 0.35 (39%) in optB88-vdW and 0.16 (18%) in RPBE. On average rev-vdW-DF2 put the 7 from the gas 0.56 eV (77%) too low, the 5 splittings on the surface 0.29 eV (31%) too low and the 3 recombinations 0.28 eV (22%) too high. In rev-vdW-DF2, 29 differences between them of over 0.2 eV (0.87 on average) were 58% off, and 86% had the right sign. So rev-vdW-DF2 missed our pass mark (0.2 eV and 25%, with differences under 50% off and 85% right in sign). RPBE met it. Trends between faces are barely tested. No measured case had a halogen, a precursor or a large ligand, or was on Mo or a silicide.", "A random 162 steps were searched again on PET-MAD alone, about three times as hard and from another seed. In rev-vdW-DF2 its top was over 0.1 eV lower (about 14% of a typical barrier) in 24, and that much higher in 11. Only 10 of the lower ones were converged saddles that lead to the products, and those were at most 0.5 eV lower.", "As a test of the program alone, VASP made r²SCAN+rVV10 single points on the same structures for 1099 steps of smaller fragments without spin. Its barriers differed from our DFT code's by a mean 0.004 eV (0.6% of their mean size), and by at most 0.03."], "outcome": "The top is a saddle that was converged on DFT's forces, with a negative curvature along its mode. DFT relaxations from its two sides gave the structures before and after it. Those could stop at 0.05 eV/Å, so either may be a shelf and no true minimum.", "top_above_the_reactants_eV": {"rev-vdW-DF2": 0.26, "r²SCAN+rVV10": 0.26, "optB88-vdW": 0.26, "RPBE": 0.43, "range": "0.17 eV, 56% of their mean size (0.00 eV without RPBE)"}, "reaction_energy_eV": {"rev-vdW-DF2": 0.02, "r²SCAN+rVV10": -0.09, "optB88-vdW": 0.03, "RPBE": 0.17, "range": "0.26 eV, of values near zero (0.12 eV without RPBE)", "signs": "differ, but only by RPBE's"}, "rates": {"about": "By transition-state theory, at kT/h over the highest in free energy of the top and the two sides, with no tunnelling, diffusion or count of equivalent paths. Where two fragments meet, a constant is per site, and is to be multiplied by both coverages. The adsorbate's atoms vibrate harmonically on a rigid slab, with imaginary modes and those under 50 cm⁻¹ raised to that, which understates the entropy of what is loosely bound.", "°C": [200, 300, 400], "forward": {"rev-vdW-DF2_zero_point_change_to_the_top_eV": -0.02, "rev-vdW-DF2_prefactor_over_the_top_at_300_°C_per_s": "7.0e+12", "log10_rate_constant_per_s": {"rev-vdW-DF2": [10.2, 10.7, 11.1], "r²SCAN+rVV10": [10.2, 10.7, 11.1], "optB88-vdW": [10.2, 10.7, 11.1], "RPBE": [8.4, 9.2, 9.8], "range": [1.8, 1.5, 1.3], "range_without_RPBE": [0.0, 0.0, 0.0]}}, "backward": {"rev-vdW-DF2_zero_point_change_to_the_top_eV": 0.0, "rev-vdW-DF2_prefactor_over_the_top_at_300_°C_per_s": "4.2e+12", "log10_rate_constant_per_s": {"rev-vdW-DF2": [10.1, 10.5, 10.9], "r²SCAN+rVV10": [8.9, 9.6, 10.0], "optB88-vdW": [10.2, 10.6, 10.9], "RPBE": [9.9, 10.4, 10.7], "range": [1.3, 1.0, 0.9], "range_without_RPBE": [1.3, 1.0, 0.9]}}}, "in_rev-vdW-DF2": {"apart": {"SiHCl2*": "Si to 2 Cu; H to 1 Cu", "Cl*": "Cl to 3 Cu", "SiHCl*": "Si to 3 Cu"}, "along_the_path": {"before": {"eV_against_the_top_on_the_structures_mesh": -0.23, "parting_Cl1–Si2_Å": 2.15, "bonded": "Si to 3 Cu"}, "top": {"eV_against_the_top_on_the_structures_mesh": 0.0, "parting_Cl1–Si2_Å": 2.87, "bonded": "Cl to 3 Cu; Si to 3 Cu"}, "after": {"eV_against_the_top_on_the_structures_mesh": -0.18, "parting_Cl1–Si2_Å": 4.13, "bonded": "Cl to 3 Cu; Si to 3 Cu"}}, "at_the_top": {"bonds_to_the_slab_Å": {"Cl1–Cu(s)": [2.42, 2.44, 2.67], "Si2–Cu(s)": [2.31, 2.38, 2.62]}, "own_bonds_Å": {"Si2–H3": 1.5, "Si2–Cl4": 2.09}, "bader_charge_e": -0.3, "bader_charges_e": {"Cl1": -0.51, "Si2": 1.54, "H3": -0.61, "Cl4": -0.72}, "work_function_eV": {"clean": 5.02, "with_it": 5.17}, "d_band_centre_of_the_bonded_atoms_when_clean_eV": -2.44, "largest_move_of_a_slab_atom_Å": 0.07, "wavenumbers_cm-1": "40i 28 51 72 82 102 186 239 489 507 731 2100", "structure_Å": "Cl1 0.00 0.00 2.03; Si2 -1.09 -2.65 1.94; H3 -2.11 -2.03 2.85; Cl4 0.21 -3.53 3.30; Cu(s) 1.30 0.52 0.06; Cu(s) -0.01 -1.75 0.02; Cu(s) -1.32 0.52 0.05; Cu(s) -1.31 -3.94 0.03; Cu(s) -2.59 -1.73 -0.01"}}, "run_times": ["a search for a fragment's poses with the learned potential PET-MAD (68 atoms): 340 s on 16 vCPUs (AMD EPYC).", "a search for a step's saddles with the learned potential PET-MAD (68 atoms): 550 s on 16 vCPUs (AMD EPYC).", "rev-vdW-DF2 search for a saddle and its ends in our DFT code, with the learned potential PET-MAD choosing the steps, 2 runs (68 atoms): 251 to 1,169 s each on 16 vCPUs (AMD EPYC, Intel Xeon).", "rev-vdW-DF2 relaxation of a slab in our DFT code (64 atoms): 33 s on 16 vCPUs (AMD EPYC).", "rev-vdW-DF2 single point on a slab in our DFT code, with a search for lower electronic states, 3 runs (64 to 68 atoms): 61 to 354 s each on 16 vCPUs (AMD EPYC, Intel Xeon).", "r²SCAN+rVV10 single point on a slab in our DFT code, with a search for lower electronic states, 2 runs (64 to 68 atoms): 156 to 222 s each on 16 vCPUs (AMD EPYC).", "optB88-vdW single point on a slab in our DFT code, with a search for lower electronic states, 2 runs (64 to 68 atoms): 51 to 100 s each on 16 vCPUs (AMD EPYC, Intel Xeon).", "RPBE single point on a slab in our DFT code, with a search for lower electronic states, 2 runs (64 to 68 atoms): 42 to 122 s each on 16 vCPUs (AMD EPYC, Intel Xeon).", "searches for saddles and their ends with a learned potential, and not DFT (68 atoms): 16 s on one shared H100.", "rev-vdW-DF2 force constants of an adsorbate by finite differences in our DFT code (68 atoms): 846 s on 16 vCPUs (Intel Xeon)."]}